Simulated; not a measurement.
{"formula": "Ce6PuCoSn2", "space_group": "Fm-3m", "property": "plasma frequency and Fermi velocity", "method": {"name": "r²SCAN", "program": "The DFT code and BoltzTraP2 26.3.1", "known_error": "In our tests on 28 metals, its plasma frequencies missed the measured ones by 13% in the median and were mostly too high, most of all in the magnets Fe and FeSn, at 1.7 and 2.6 times the measured."}, "notes": ["BoltzTraP2 interpolated the bands from 290 irreducible k-points. The sums over the Fermi surface are at 300 K, without spin–orbit coupling. The plasma frequency is Drude's, unscreened. All electrons are taken to have one mean free path λ, which isn't calculated. Correlations that make electrons heavier are left out.", "In reality an actinide's 5f bands are much changed by spin–orbit coupling and by correlation, which are left out, so these figures are only a rough guide wherever those bands reach the Fermi level.", "These are the figures of the magnetic order that is given, and can change much with that order.", "Where Ce's 4f states lie at the Fermi level, their correlation can make the real velocity and plasma frequency far lower.", "The remaining notes are on the crystal's structure and ground state.", "r²SCAN leaves the 4f electron of trivalent Ce at the Fermi level, which can make an insulator a metal. A partly filled 4f shell has several states in r²SCAN, and a calculation can end in one that is up to 0.1 eV per atom above the lowest. r²SCAN puts the magnetic metals Cr, Fe and Co too low in energy beside many of their compounds, so one that has been made can seem unstable, most of all where that element is among its competing phases.", "DFT can miss strong correlation in the 5f bands of plutonium, so the real states at the Fermi level may be quite different."], "caution": "The crystal's structure or ground state is in some doubt; see the notes after the results.", "values": {"plasma_frequency_eV": 1.51, "rms_fermi_velocity_1e5_m_per_s": 2.06, "resistivity_times_mean_free_path_1e-16_ohm_m2": 54.3}, "structure": {"cell": {"a": 10.163}, "sites": [["Ce", "24e", 0.242, 0, 0], ["Pu", "4a", 0, 0, 0], ["Co", "4b", 0.5, 0.5, 0.5], ["Sn", "8c", 0.25, 0.25, 0.25]], "relaxed_in": "r²SCAN", "starting_structure": "a calculated one from the Alexandria database"}, "ground_state": {"method": "r²SCAN", "program": "dft", "energy_above_hull_meV_per_atom": 5, "magnetic_order": "antiferromagnetic"}, "notes_on_the_results": {"notes": ["On their own k-mesh, these sums have 0.54 states per eV and atom at the Fermi level.", "The remaining notes are on the crystal's structure and ground state.", "DFT often gives a metal weak moments that the real one lacks, so this one's may not be real."]}, "run_times": {"this_property": ["r²SCAN single point with band energies, 7 runs (20 atoms, 256 k-points, spin-polarised): from 73 s (bands at 28 k-points) to 11 min (bands at 320 k-points) on 16 vCPUs, summing to 36 min.", "BoltzTraP2, band interpolation and Boltzmann transport, 4 runs (20 atoms, 30 bands): from 5 s (290 irreducible k-points) to 7 s (132 irreducible k-points) on 4 vCPUs, summing to 24 s.", "Together these used 9.7 vCPU-hours."]}}